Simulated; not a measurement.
{"formula": "LaSbTe", "space_group": "P4/nmm", "property": "phonon spectrum", "method": {"name": "harmonic phonons by finite displacements in r²SCAN+rVV10", "program": "Our DFT code for the forces and phonopy 4.13 for the interpolation, with our own scripts for the force constants and sums", "known_error": "In our tests of r²SCAN, 11 of 136 crystals with a measured structure had an imaginary mode, and in 7 crystals whose lowest mode was at 20i to 73i cm⁻¹, VASP's lay within 9 cm⁻¹ of it."}, "notes": ["The force constants are from frozen waves at 8 distinct wavevectors, on a superlattice that is at least 12 Å across.", "The electrons are smeared by 0.15 eV, which weakens any anomaly that comes from the Fermi surface.", "The zone's boundary is listed only where a wave doubles the cell.", "In a metal an imaginary mode can depend on the functional: in our test on a compound without moments, one of about 70i cm⁻¹ in r²SCAN was a real 75 in PBEsol.", "The k-points can move a metal's low modes far: in our tests a denser mesh raised one by half in one metal, and made a large imaginary one real in another.", "The dispersion's lines are in the reciprocal axes of the conventional cell, and run from Γ up to the wave that doubles the primitive cell. A point with * is interpolated, which is least sure for the lowest branches, and can make a real mode imaginary.", "A negative frequency is an imaginary one.", "The values leave out spin–orbit coupling."], "caution": "Some of these results are doubtful; see the notes after them.", "values": {"has_imaginary_modes": true, "most_imaginary_frequency_cm-1": -68, "most_imaginary_at": "Z", "highest_frequency_cm-1": 149, "optical_frequencies_at_gamma_cm-1": [-67, -67, 61, 61, 62, 62, 90, 101, 104, 117, 133, 136, 136, 140, 140], "frequencies_at_zone_boundary_cm-1": {"Z": [-68, -68, 32, 32, 41, 41, 59, 65, 70, 70, 90, 101, 132, 136, 136, 139, 139, 140], "A": [67, 67, 69, 69, 77, 77, 81, 81, 96, 96, 98, 98, 113, 113, 140, 140, 142, 142], "M": [67, 67, 72, 72, 73, 73, 88, 88, 91, 91, 93, 93, 116, 116, 138, 138, 144, 144], "R": [70, 70, 88, 88, 94, 94, 108, 108, 109, 109, 115, 115, 124, 124, 138, 138, 145, 145], "X": [72, 72, 89, 89, 94, 94, 107, 107, 109, 109, 115, 115, 122, 122, 138, 138, 146, 146]}, "dispersion_cm-1": {"(ζ, 0, 0)": {"ζ = 0": [-67, -67, 0, 0, 0, 61, 61, 62, 62, 90, 101, 104, 117, 133, 136, 136, 140, 140], "ζ = 1/8*": [-42, -36, 21, 29, 40, 65, 69, 70, 70, 91, 100, 106, 117, 132, 135, 138, 139, 141], "ζ = 1/4*": [39, 56, 61, 74, 76, 80, 82, 85, 87, 92, 96, 114, 122, 130, 130, 132, 144, 146], "ζ = 3/8*": [57, 79, 82, 84, 86, 91, 98, 102, 103, 107, 108, 121, 122, 123, 131, 134, 144, 149], "ζ = 1/2": [72, 72, 89, 89, 94, 94, 107, 107, 109, 109, 115, 115, 122, 122, 138, 138, 146, 146]}, "(ζ, ζ, 0)": {"ζ = 0": [-67, -67, 0, 0, 0, 61, 61, 62, 62, 90, 101, 104, 117, 133, 136, 136, 140, 140], "ζ = 1/8*": [-34, 27, 30, 49, 62, 65, 71, 76, 83, 92, 99, 108, 118, 130, 136, 138, 139, 141], "ζ = 1/4": [49, 49, 69, 71, 75, 90, 90, 95, 95, 107, 113, 116, 125, 127, 131, 135, 138, 142], "ζ = 3/8*": [63, 65, 72, 81, 85, 85, 90, 92, 94, 96, 98, 111, 118, 120, 136, 138, 138, 143], "ζ = 1/2": [67, 67, 72, 72, 73, 73, 88, 88, 91, 91, 93, 93, 116, 116, 138, 138, 144, 144]}, "(0, 0, ζ)": {"ζ = 0": [-67, -67, 0, 0, 0, 61, 61, 62, 62, 90, 101, 104, 117, 133, 136, 136, 140, 140], "ζ = 1/8*": [-67, -67, 10, 10, 17, 57, 57, 65, 65, 90, 97, 102, 121, 134, 136, 136, 140, 140], "ζ = 1/4*": [-68, -68, 19, 19, 33, 52, 52, 68, 68, 87, 91, 102, 127, 136, 136, 137, 139, 139], "ζ = 3/8*": [-68, -68, 27, 27, 46, 46, 48, 69, 69, 75, 91, 101, 131, 136, 136, 139, 139, 139], "ζ = 1/2": [-68, -68, 32, 32, 41, 41, 59, 65, 70, 70, 90, 101, 132, 136, 136, 139, 139, 140]}}, "density_of_states": {"bin_width_cm-1": 10, "percent_of_modes": [0, 0, 0, 1, 2, 3, 8, 9, 10, 15, 9, 9, 8, 13, 10], "percent_imaginary": 1.1}, "mean_frequency_cm-1": null, "zero_point_energy_meV_per_atom": null, "vibrational_entropy_J_per_K_mol_atoms": null, "isochoric_heat_capacity_J_per_K_mol_atoms": null}, "structure": {"origin_choice": 2, "cell": {"a": 4.397, "c": 9.637}, "sites": [["La", "2c", 0.25, 0.25, 0.2773], ["Sb", "2a", 0.75, 0.25, 0], ["Te", "2c", 0.25, 0.25, 0.6274]], "relaxed_in": "r²SCAN+rVV10", "starting_structure": "a calculated one from the Materials Project"}, "ground_state": {"method": "r²SCAN+rVV10", "program": "our DFT code", "energy_above_hull_meV_per_atom": 0, "magnetic_order": "none"}, "notes_on_the_results": {"notes": ["The imaginary modes weren't calculated again with more k-points, although too few can make one where the bands are steep.", "There are imaginary modes at 2 of the 8 wavevectors that were calculated. The lowest calculated mode is 68i cm⁻¹ at Z. It has 96% of its kinetic energy on Sb, and moves the atoms mostly perpendicular to c. Sb moves furthest. So the crystal, as calculated, would distort at 0 K, unless zero-point motion prevents it. Heat can make such a structure stable, which harmonic phonons can't show.", "The sums over the modes don't count as values, since they need every mode to be real. With every imaginary mode, which is 1.1% of all, taken as a real one of the same size, the sums over the zone give a mean frequency of 101 cm⁻¹, a zero-point energy of 18.7 meV per atom, and at 298 K an entropy of 44.5 and a heat capacity of 24.4 J/(K·mol of atoms).", "It's calculated as a metal, without LO–TO splitting, so if the real crystal has a gap, the top of each band of modes may be too low."]}, "run_times": {"this_property": ["Our DFT code, r²SCAN+rVV10 single point (6 atoms, 512 k-points): 21 s on 4 vCPUs (AMD EPYC).", "Our DFT code, r²SCAN+rVV10 single point, 25 runs: from 13 s (6 atoms, 512 k-points) to 1.7 min (24 atoms, 128 k-points) on 16 vCPUs, summing to 20 min.", "phonopy, phonon spectrum and thermal properties from given force constants (6 atoms): 2 s on 4 vCPUs (AMD EPYC).", "phonopy, phonon density of states from given force constants (6 atoms): 2 s on 4 vCPUs (AMD EPYC).", "phonopy, phonon dispersion from given force constants (6 atoms): 2 s on 4 vCPUs (AMD EPYC).", "Together these used 5.4 vCPU-hours."]}}